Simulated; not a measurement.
{"formula": "Ca2LaNbO6", "space_group": "Pc", "property": "relaxed structure and formation energy", "method": {"name": "r²SCAN", "program": "dft", "known_error": "On oxides and halides in our tests, it missed measured formation enthalpies by 0.07 eV per atom and volumes by 1% on average. Its competing phases and elements may have used any of our builds. Put on one zero, their energies agreed within 0.13 meV per atom in nine of ten, but about one magnetic run in fifty ended in another state."}, "notes": ["A learned potential took the relaxation's first steps, and DFT finished it. No distortion of lower symmetry was looked for, except any that an order of spins or orbitals brings, so the crystal may be unstable against one.", "The hull is built from a list of measured and predicted phases of these elements, in the same method. Most of those were relaxed by a learned potential and then loosely by DFT, which in a few left the potential's cell as it was.", "In our tests the cohesive energies of 22 transition metals missed by 0.4 eV per atom on average, and a compound carries its elements' errors in proportion.", "A label such as Ca1 counts that element's sites, in the structure's order.", "Our list of phases has no other structure of this formula, so none was compared.", "In a wide-gap oxide of Ti, V, Nb, Ta, Mo or W, the gap in r²SCAN is typically 0 to 15% below the measured edge of absorption, by our tests."], "structure": {"cell": {"a": 5.658, "b": 5.903, "c": 9.924, "beta": 124.66}, "sites": [["Ca", "2a", 0, 0.1942, 0], ["Ca", "2a", 0.2284, 0.2478, 0.7461], ["La", "2a", 0.461, 0.3036, 0.4913], ["Nb", "2a", 0.7265, 0.2474, 0.2437], ["O", "2a", 0.0674, 0.0676, 0.2998], ["O", "2a", 0.3893, 0.4273, 0.1934], ["O", "2a", 0.4823, 0.0314, 0.6762], ["O", "2a", 0.617, 0.2978, 0.0165], ["O", "2a", 0.8454, 0.1949, 0.4751], ["O", "2a", 0.9694, 0.4706, 0.8139]], "relaxed_in": "r²SCAN", "before_relaxation": {"source": "a guess, made by putting other elements into another crystal's structure, and relaxing or resizing it with learned potentials", "space_group": "Pc", "cell": {"a": 5.636, "b": 5.906, "c": 9.912, "beta": 124.48}, "sites": [["Ca", "2a", 0, 0.1923, 0], ["Ca", "2a", 0.225, 0.2482, 0.7456], ["La", "2a", 0.4546, 0.3023, 0.4906], ["Nb", "2a", 0.7221, 0.248, 0.2421], ["O", "2a", 0.0629, 0.0666, 0.2988], ["O", "2a", 0.3855, 0.4311, 0.1903], ["O", "2a", 0.4719, 0.0271, 0.6722], ["O", "2a", 0.6166, 0.3004, 0.0158], ["O", "2a", 0.8404, 0.194, 0.4734], ["O", "2a", 0.968, 0.4713, 0.8144]]}}, "values": {"formation_energy_eV_per_atom": -3.368, "energy_above_hull_meV_per_atom": 0, "cohesive_energy_eV_per_atom": 6.53, "band_gap_eV": 3.99, "gap_is_direct": false, "least_direct_gap_eV": 4.16, "density_g_per_cm3": 4.97, "volume_Å3_per_atom": 13.63, "magnetic_order": "none", "dimensions_of_bonding": 3, "is_polar": true, "nearest_neighbours_Å": {"Nb–O": 1.98, "Ca–O": 2.27, "La–O": 2.36}, "neighbours": {"Ca1": "8 O at 2.35 to 3.02 Å [1 more O at 3.45 Å]", "Ca2": "6 O at 2.27 to 2.33 Å [CaO₆ octahedron, angles 85 to 95°]", "La": "8 O at 2.36 to 3.00 Å [1 more O at 3.45 Å]", "Nb": "6 O at 1.98 to 2.02 Å [NbO₆ octahedron]", "O1": "1 Nb at 1.98 Å, 3 Ca (1 at 2.27, 1 at 2.71 and 1 at 2.88 Å) and 1 La at 2.39 Å", "O2": "1 Nb at 1.98 Å, 2 Ca at 2.31 and 2.37 Å and 2 La at 2.76 and 2.84 Å", "O3": "1 Nb at 2.00 Å, 3 Ca (1 at 2.30, 1 at 2.62 and 1 at 3.02 Å) and 1 La at 2.39 Å", "O4 and O5": "1 Nb at 1.99 to 2.02 Å, 2 Ca at 2.32 to 2.42 Å and 1 La at 2.36 to 2.48 Å", "O6": "1 Nb at 2.01 Å, 2 Ca at 2.33 and 2.40 Å and 2 La at 2.65 and 3.00 Å"}, "shortest_distances_of_other_pairs_Å": {"Ca–Ca": 3.29, "Ca–La": 3.32, "Ca–Nb": 3.34, "La–Nb": 3.36}, "lowest_mixture_of_other_formulas": [{"formula": "Ca4Nb2O9", "space_group": "P2_1/c", "share_of_atoms": 0.5, "formation_energy_eV_per_atom": -3.243, "structure_is_from": "the Materials Project"}, {"formula": "La3NbO7", "space_group": "Pnma", "share_of_atoms": 0.367, "formation_energy_eV_per_atom": -3.578, "structure_is_from": "the Materials Project"}, {"formula": "CaO", "space_group": "Fm-3m", "share_of_atoms": 0.133, "formation_energy_eV_per_atom": -3.219, "structure_is_from": "the Materials Project"}], "energy_above_that_mixture_meV_per_atom": -5}, "notes_on_the_results": {"notes": ["Through its 8 O, Ca1 shares faces with 1 Ca and 1 Nb, edges with 2 Ca, 4 La and 2 Nb, and corners with 5 Ca, 2 La and 1 Nb. Through its 6 O, Ca2 shares faces with 1 Ca and 1 La, edges with 2 Ca and 2 La, and corners with 1 Ca (Ca–O–Ca 111°), 1 La and 6 Nb. Through its 8 O, La shares faces with 1 Ca and 1 Nb, edges with 6 Ca and 2 Nb, and corners with 3 Ca, 4 La and 1 Nb. Through its 6 O, Nb shares faces with 1 Ca and 1 La, edges with 2 Ca and 2 La, and corners with 7 Ca and 1 La.", "The formation energy is relative to fcc Ca, double hcp La, bcc Nb and O₂ molecules.", "The relaxed crystal is itself among the listed phases, one built by analogy with a form of Ca₂NdNbO₆.", "No moments survive from a start with parallel spins.", "The band gap is indirect, from a point near k = (0.06, 0.5, 0.14) to Γ. The least direct gap lies at Γ. Here k is in the reciprocal axes of the conventional cell."]}, "run_times": {"relaxation_and_ground_state": ["The learned potential PET-MAD, first guess at the structure, which DFT may not use (20 atoms): 14 s on 4 vCPUs (Intel Xeon).", "r²SCAN single point (20 atoms, 36 k-points, spin-polarised): 32 s on 4 vCPUs (AMD EPYC).", "r²SCAN single point (20 atoms, 150 k-points): 14 s on 16 vCPUs (AMD EPYC).", "r²SCAN relaxation (20 atoms, 36 k-points, 5 steps): 10 s on 16 vCPUs (AMD EPYC).", "r²SCAN single point with band energies (20 atoms, 36 k-points, bands at 97 k-points): 17 s on 16 vCPUs (AMD EPYC).", "r²SCAN single point with band energies, 2 runs (20 atoms, 36 k-points): 16 s (bands at 10 k-points) and 22 s (bands at 15 k-points) on 4 vCPUs (AMD EPYC).", "Together these used 17 vCPU-minutes."]}}